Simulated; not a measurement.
{"series": "on several surfaces: first SiH₂(NEt₂)₂ binds at X–H and loses NEt₂ as HNEt₂; and in this step NH₃ replaces the grafted group's NEt₂ with NH₂, releasing HNEt₂", "what_changes": "the surface", "about": "These values are gathered from the members' own records, and the series may have further members that aren't given here. A pair of members is compared in the methods that have both. The methods disagree on it if two put it in opposite orders, each by more than any stated margin, and it's otherwise too close to tell if one is within that margin. Signs are counted likewise. A percentage is null where the mean size is within the margin. Agreement between methods doesn't show that they're right.", "quantities": [{"quantity": "the largest rise on the whole way from the reactants to the products, any desorption included, in eV", "methods_and_checks": ["Plane-wave PAW DFT on slabs in the DFT code, with no zero-point terms. A learned potential proposed the structures, r²SCAN+rVV10 converged them, and any other method is a single point on those. This sort of step missed our check against measurements. Against 4 measured apparent activation energies, of silanes with silica's OH and of water with Al–CH₃, with zero-point terms added, r²SCAN+rVV10 was off by 0.27 eV on average (31% of their mean size), and too low in 2. On the same structures the error was 0.26 eV (30%) in HSE06-D3(BJ), 0.28 eV (33%) in rev-vdW-DF2, 0.48 eV (56%) in RPBE. Of 5 differences over 0.3 eV between those cases, r²SCAN+rVV10 had the right sign in 3, and was off by 0.45 eV (55%) on average. One reference was measured in supercritical CO₂, and one is our slope through two measured rates. No barrier of a metal precursor, or on a nitride, was checked. As a rough test of energies, one molecule's ligand exchanges in r²SCAN+rVV10 released this share of a whole cycle's measured heat, which includes the film's condensation: 72% for Al₂O₃. RPBE has no dispersion term, so can put a state that dispersion binds, as it does a large adsorbed molecule, far too high. The methods' agreement is therefore also counted without it. A value “on a cluster” is a hybrid's on the slab, corrected to the named method on a cluster that is cut from it, and so isn't independent of that hybrid's."], "members": [{"member": "α-cristobalite SiO₂(101) with 4.9 single silanols per nm²", "note": "Its own record lists a doubt.", "r²SCAN+rVV10": 0.78, "CCSD(T) on a cluster": 0.83, "HSE06-D3(BJ)": 0.77, "rev-vdW-DF2": 0.76, "RPBE": 0.98, "ωB97M-V": 0.8}, {"member": "β-Si₃N₄(0001) with 6.0 NH₂ and 6.0 NH per nm²", "r²SCAN+rVV10": 1.42, "CCSD(T) on a cluster": 1.63, "HSE06-D3(BJ)": 1.44, "rev-vdW-DF2": 1.31, "RPBE": 1.37, "ωB97M-V": 1.6}], "agreement": {"margin": 0.03, "all methods but CCSD(T) on a cluster and RPBE": {"on_each_member's_sign": {"agree": 2, "disagree": 0}, "on_each_pair's_order": {"agree": 1, "disagree": 0}}, "all methods": {"on_each_member's_sign": {"agree": 2, "disagree": 0}, "on_each_pair's_order": {"agree": 1, "disagree": 0}}, "HSE06-D3(BJ) against r²SCAN+rVV10": {"on_each_member's_sign": {"agree": 2, "disagree": 0}, "on_each_pair's_order": {"agree": 1, "disagree": 0}, "mean_difference": 0.005, "mean_absolute_difference_as_percent_of_the_mean_size": 1.4, "mean_absolute_difference_in_changes_between_members_as_percent_of_their_mean_size": 4.7}, "rev-vdW-DF2 against r²SCAN+rVV10": {"on_each_member's_sign": {"agree": 2, "disagree": 0}, "on_each_pair's_order": {"agree": 1, "disagree": 0}, "mean_difference": -0.065, "mean_absolute_difference_as_percent_of_the_mean_size": 5.9, "mean_absolute_difference_in_changes_between_members_as_percent_of_their_mean_size": 14.1}, "ωB97M-V against r²SCAN+rVV10": {"on_each_member's_sign": {"agree": 2, "disagree": 0}, "on_each_pair's_order": {"agree": 1, "disagree": 0}, "mean_difference": 0.1, "mean_absolute_difference_as_percent_of_the_mean_size": 9.1, "mean_absolute_difference_in_changes_between_members_as_percent_of_their_mean_size": 25.0}, "CCSD(T) on a cluster against r²SCAN+rVV10": {"on_each_member's_sign": {"agree": 2, "disagree": 0}, "on_each_pair's_order": {"agree": 1, "disagree": 0}, "mean_difference": 0.13, "mean_absolute_difference_as_percent_of_the_mean_size": 11.8, "mean_absolute_difference_in_changes_between_members_as_percent_of_their_mean_size": 25.0}, "RPBE against r²SCAN+rVV10": {"on_each_member's_sign": {"agree": 2, "disagree": 0}, "on_each_pair's_order": {"agree": 1, "disagree": 0}, "mean_difference": 0.075, "mean_absolute_difference_as_percent_of_the_mean_size": 11.4, "mean_absolute_difference_in_changes_between_members_as_percent_of_their_mean_size": 39.1}}}, {"quantity": "the adsorption energy, in eV", "methods_and_checks": ["Plane-wave PAW DFT on slabs in the DFT code, with no zero-point terms. A learned potential proposed the structures, r²SCAN+rVV10 converged them, and any other method is a single point on those. This sort of step missed our check against measurements. Against 4 measured apparent activation energies, of silanes with silica's OH and of water with Al–CH₃, with zero-point terms added, r²SCAN+rVV10 was off by 0.27 eV on average (31% of their mean size), and too low in 2. On the same structures the error was 0.26 eV (30%) in HSE06-D3(BJ), 0.28 eV (33%) in rev-vdW-DF2, 0.48 eV (56%) in RPBE. Of 5 differences over 0.3 eV between those cases, r²SCAN+rVV10 had the right sign in 3, and was off by 0.45 eV (55%) on average. One reference was measured in supercritical CO₂, and one is our slope through two measured rates. No barrier of a metal precursor, or on a nitride, was checked. As a rough test of energies, one molecule's ligand exchanges in r²SCAN+rVV10 released this share of a whole cycle's measured heat, which includes the film's condensation: 72% for Al₂O₃. RPBE has no dispersion term, so can put a state that dispersion binds, as it does a large adsorbed molecule, far too high. The methods' agreement is therefore also counted without it. A value “on a cluster” is a hybrid's on the slab, corrected to the named method on a cluster that is cut from it, and so isn't independent of that hybrid's."], "members": [{"member": "α-cristobalite SiO₂(101) with 4.9 single silanols per nm²", "note": "Its own record lists a doubt.", "r²SCAN+rVV10": -0.68, "CCSD(T) on a cluster": -0.62, "HSE06-D3(BJ)": -0.68, "rev-vdW-DF2": -0.65, "RPBE": -0.34, "ωB97M-V": -0.62}, {"member": "β-Si₃N₄(0001) with 6.0 NH₂ and 6.0 NH per nm²", "r²SCAN+rVV10": -0.31, "CCSD(T) on a cluster": -0.29, "HSE06-D3(BJ)": -0.3, "rev-vdW-DF2": -0.25, "RPBE": 0.14, "ωB97M-V": -0.29}], "agreement": {"margin": 0.03, "all methods but CCSD(T) on a cluster and RPBE": {"on_each_member's_sign": {"agree": 2, "disagree": 0}, "on_each_pair's_order": {"agree": 1, "disagree": 0}}, "all methods": {"on_each_member's_sign": {"agree": 1, "disagree": 1}, "on_each_pair's_order": {"agree": 1, "disagree": 0}}, "HSE06-D3(BJ) against r²SCAN+rVV10": {"on_each_member's_sign": {"agree": 2, "disagree": 0}, "on_each_pair's_order": {"agree": 1, "disagree": 0}, "mean_difference": 0.005, "mean_absolute_difference_as_percent_of_the_mean_size": 1.0, "mean_absolute_difference_in_changes_between_members_as_percent_of_their_mean_size": 2.7}, "rev-vdW-DF2 against r²SCAN+rVV10": {"on_each_member's_sign": {"agree": 2, "disagree": 0}, "on_each_pair's_order": {"agree": 1, "disagree": 0}, "mean_difference": 0.045, "mean_absolute_difference_as_percent_of_the_mean_size": 9.1, "mean_absolute_difference_in_changes_between_members_as_percent_of_their_mean_size": 8.1}, "ωB97M-V against r²SCAN+rVV10": {"on_each_member's_sign": {"agree": 2, "disagree": 0}, "on_each_pair's_order": {"agree": 1, "disagree": 0}, "mean_difference": 0.04, "mean_absolute_difference_as_percent_of_the_mean_size": 8.1, "mean_absolute_difference_in_changes_between_members_as_percent_of_their_mean_size": 10.8}, "CCSD(T) on a cluster against r²SCAN+rVV10": {"on_each_member's_sign": {"agree": 2, "disagree": 0}, "on_each_pair's_order": {"agree": 1, "disagree": 0}, "mean_difference": 0.04, "mean_absolute_difference_as_percent_of_the_mean_size": 8.1, "mean_absolute_difference_in_changes_between_members_as_percent_of_their_mean_size": 10.8}, "RPBE against r²SCAN+rVV10": {"on_each_member's_sign": {"agree": 1, "disagree": 1}, "on_each_pair's_order": {"agree": 1, "disagree": 0}, "mean_difference": 0.395, "mean_absolute_difference_as_percent_of_the_mean_size": 79.8, "mean_absolute_difference_in_changes_between_members_as_percent_of_their_mean_size": 29.7}}}, {"quantity": "the reaction energy, in eV", "methods_and_checks": ["Plane-wave PAW DFT on slabs in the DFT code, with no zero-point terms. A learned potential proposed the structures, r²SCAN+rVV10 converged them, and any other method is a single point on those. This sort of step missed our check against measurements. Against 4 measured apparent activation energies, of silanes with silica's OH and of water with Al–CH₃, with zero-point terms added, r²SCAN+rVV10 was off by 0.27 eV on average (31% of their mean size), and too low in 2. On the same structures the error was 0.26 eV (30%) in HSE06-D3(BJ), 0.28 eV (33%) in rev-vdW-DF2, 0.48 eV (56%) in RPBE. Of 5 differences over 0.3 eV between those cases, r²SCAN+rVV10 had the right sign in 3, and was off by 0.45 eV (55%) on average. One reference was measured in supercritical CO₂, and one is our slope through two measured rates. No barrier of a metal precursor, or on a nitride, was checked. As a rough test of energies, one molecule's ligand exchanges in r²SCAN+rVV10 released this share of a whole cycle's measured heat, which includes the film's condensation: 72% for Al₂O₃. RPBE has no dispersion term, so can put a state that dispersion binds, as it does a large adsorbed molecule, far too high. The methods' agreement is therefore also counted without it. A value “on a cluster” is a hybrid's on the slab, corrected to the named method on a cluster that is cut from it, and so isn't independent of that hybrid's."], "members": [{"member": "α-cristobalite SiO₂(101) with 4.9 single silanols per nm²", "note": "Its own record lists a doubt.", "r²SCAN+rVV10": 0.0, "HSE06-D3(BJ)": -0.01, "rev-vdW-DF2": 0.02, "RPBE": -0.45, "ωB97M-V": 0.01}, {"member": "β-Si₃N₄(0001) with 6.0 NH₂ and 6.0 NH per nm²", "r²SCAN+rVV10": 0.13, "CCSD(T) on a cluster": 0.21, "HSE06-D3(BJ)": 0.14, "rev-vdW-DF2": 0.12, "RPBE": -0.36, "ωB97M-V": 0.19}], "agreement": {"margin": 0.03, "all methods but RPBE and CCSD(T) on a cluster": {"on_each_member's_sign": {"agree": 1, "disagree": 0, "too_close_to_tell": 1}, "on_each_pair's_order": {"agree": 1, "disagree": 0}}, "all methods": {"on_each_member's_sign": {"agree": 0, "disagree": 1, "too_close_to_tell": 1}, "on_each_pair's_order": {"agree": 1, "disagree": 0}}, "HSE06-D3(BJ) against r²SCAN+rVV10": {"on_each_member's_sign": {"agree": 1, "disagree": 0, "too_close_to_tell": 1}, "on_each_pair's_order": {"agree": 1, "disagree": 0}, "mean_difference": 0.0, "mean_absolute_difference_as_percent_of_the_mean_size": 15.4, "mean_absolute_difference_in_changes_between_members_as_percent_of_their_mean_size": 15.4}, "rev-vdW-DF2 against r²SCAN+rVV10": {"on_each_member's_sign": {"agree": 1, "disagree": 0, "too_close_to_tell": 1}, "on_each_pair's_order": {"agree": 1, "disagree": 0}, "mean_difference": 0.005, "mean_absolute_difference_as_percent_of_the_mean_size": 23.1, "mean_absolute_difference_in_changes_between_members_as_percent_of_their_mean_size": 23.1}, "ωB97M-V against r²SCAN+rVV10": {"on_each_member's_sign": {"agree": 1, "disagree": 0, "too_close_to_tell": 1}, "on_each_pair's_order": {"agree": 1, "disagree": 0}, "mean_difference": 0.035, "mean_absolute_difference_as_percent_of_the_mean_size": 53.8, "mean_absolute_difference_in_changes_between_members_as_percent_of_their_mean_size": 38.5}, "RPBE against r²SCAN+rVV10": {"on_each_member's_sign": {"agree": 0, "disagree": 1, "too_close_to_tell": 1}, "on_each_pair's_order": {"agree": 1, "disagree": 0}, "mean_difference": -0.47, "mean_absolute_difference_as_percent_of_the_mean_size": 723.1, "mean_absolute_difference_in_changes_between_members_as_percent_of_their_mean_size": 30.8}}}]}